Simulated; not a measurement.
{"formula": "Y3In2Te6", "space_group": "C2/m", "property": "optical response and colour of a metal", "method": {"name": "r²SCAN+rVV10", "program": "dft", "known_error": "In our tests on 21 metals, its reflectance near 633 nm missed the measured one by 4 percentage points in the median, but by 19 to 28 in copper, TiN and AuAl₂, and in an earlier test by 38 in VN."}, "notes": ["The spectrum is that of independent particles, without local fields or spin–orbit coupling. The free electrons' damping isn't calculated, but taken as 0.1 eV. The transitions between bands are smeared by 0.1 eV, and their lifetimes, which would smooth peaks and dips, are left out.", "A reflectance is a flat surface's at normal incidence, and the colour is that of its mirror reflection in daylight. They and ε are means over polarisations. The film is free-standing and has that mean ε, and the sunlight is AM1.5G. The sphere is far smaller than the wavelength, and a value for a range is a mean over photon energy.", "The lowest plasmon is taken as the first energy at which ε₁ rises through zero with an ε₂ under 2, or under 5 if that zero is sharp. The strongest peak of energy loss can lie far higher. Over 8 eV ε₁ often grazes zero, so the plasmon can be many eV wide, and another zero could have counted. Its energy hasn't been tested against measurement."], "values": {"unscreened_plasma_energy_of_free_electrons_eV": 1.93, "least_unscreened_plasma_energy_over_polarisations_eV": 1.62, "polarisation_of_plasmon_and_onset": "in the direction in which the crystal conducts best", "lowest_plasmon_eV": 14.79, "interband_onset_eV": null, "reflectance_percent": {"450 nm": 45, "550 nm": 33, "633 nm": 31, "650 nm": 30}, "permittivity_at_633_nm": {"ε1": 11, "ε2": 3.2}, "interband_ε2": {"0.5 eV": 3.2, "0.75 eV": 2.4, "1 eV": 2.0, "1.25 eV": 3.2, "1.5 eV": 2.4, "2 eV": 3.3, "3 eV": 16, "5 eV": 11}, "colour_CIELAB": {"L*": 65, "a*": 3, "b*": -12, "C*": 12}, "sunlight_absorbed_by_an_opaque_piece_percent": 69, "daylight_through_a_10_nm_film_percent": 52, "width_of_hyperbolic_range_eV": 0.0, "absorption_of_a_small_sphere_in_water_um2_per_um3": {"400 to 700 nm": 5.7, "700 to 1350 nm": 2.4}, "mean_interband_ε2_from_800_to_2500_nm": 2.6}, "structure": {"cell": {"a": 7.527, "b": 13.041, "c": 8.002, "beta": 108.32}, "sites": [["Y", "2a", 0, 0, 0], ["Y", "4g", 0, 0.3327, 0], ["In", "4h", 0, 0.1668, 0.5], ["Te", "4i", 0.253, 0, 0.7669], ["Te", "8j", 0.244, 0.1677, 0.2353]], "relaxed_in": "r²SCAN+rVV10", "starting_structure": "a calculated one from the Alexandria database"}, "ground_state": {"method": "r²SCAN+rVV10", "program": "dft", "energy_above_hull_meV_per_atom": 59, "magnetic_order": "none"}, "notes_on_the_results": {"notes": ["The free electrons' plasma energy is 1.93 eV (2.1 at 11° from c, 2.0 at 30° from a and 1.6 along b). The plasmon is given for light polarised in the direction in which the crystal conducts best. That polarisation's ε₁ first rises through zero at 0.62 eV, but with an ε₂ of 4.7 that is too damped to count as a plasmon. With such a loss a zero counts only if its width is under a fifth of its energy, and this one's width is 0.28 eV, which depends on the assumed damping. The lowest zero that is sharp, or has little loss, is the plasmon at 14.79 eV.", "Up to 8 eV, the mean ε₂ of the transitions between bands has a local peak of 18 at 2.9 eV. For light polarised in the direction in which the crystal conducts best, the ε₂ of the transitions between bands is already over 1 at 0.3 eV, the lowest energy that is looked at, so no onset is given. A clear window, in which it stays under 1 just above the plasmon, is looked for only where the plasmon lies under 5 eV.", "Between 0.5 and 5 eV, a small sphere of it in water absorbs with its most prominent peak at 0.56 eV, where its cross-section for each volume is 11 μm² per μm³ and ε is −2.7 + 3.4i for the polarisation that absorbs most. By 5 eV that cross-section has risen further, to 46. The sphere's plasmon needs ε₁ near −3.5 and a small ε₂.", "From 4.68 eV to 5.07 eV, ε₁ is negative for one polarisation and positive for another, and that is the widest of several such stretches. But to count as hyperbolic it has to be larger in size than ε₂ in both, and no such range is 0.05 eV wide. Within that stretch it comes nearest at 4.81 eV, where ε is −1.7 + 13i perpendicular to the ab plane and 1.3 + 10i along a."]}, "run_times": {"this_property": ["r²SCAN+rVV10 single point with independent-particle optics (11 atoms, 180 k-points, 192 bands, k·p interpolation between the k-points): 61 s on 16 vCPUs (AMD EPYC)."]}}